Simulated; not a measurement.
{"formula": "LaPdCuGe2", "space_group": "P4/nmm", "property": "orbital make-up of the electronic states", "method": {"name": "r²SCAN, with Löwdin's projections of the states", "program": "our DFT code", "known_error": "In our tests on 61 crystals, our DFT code and VASP agreed within 0.05 eV on a centre and 1 point on a share nine times in ten, but another choice of orbitals often changes a share by 10 to 60% of itself, and typically moves a centre by 0.1 eV, or by 0.3 for an early metal's d and 0.7 for a metal's p."}, "notes": ["Our DFT code projects the states on free atoms' orbitals, made orthogonal by Löwdin's method, and our own script averages over energy, so counts and shares are approximate.", "A shell's centre is the mean energy of the middle 80% of its filled states, over all its element's atoms, and its marks are the means around their 10% and 90% points. Its count includes its share of the bonds, so a formally empty shell has one too.", "Energies are from the Fermi level, and states are counted down to −12 eV, or −17 for La 5d, Ge 4s and Ge 4p. A shell may have gaps between its marks, so its centre is a mean and needn't be a level. Weight in a distant band can pull a mark far out, and the centre too.", "Densities of states are of both spins, and are converged to about 5%, except beside narrow peaks and in dips. Those at the Fermi level are averaged over about 0.1 eV, so beside a steep edge they take in its tail.", "The rest of the states lies in shells that aren't named, such as most elements' outer s, or in no orbital, as between the atoms. Most metals' empty p shells aren't projected on, so their neighbours' counts and shares take in part of that weight.", "The d shell of La is wide enough to take in part of the neighbours' states, so its weight in the filled states and at the Fermi level can be too high.", "The f shell of La is empty in the free atom, so its count is mixed in from other states, and its weight in the filled states and at the Fermi level depends much on the projection."], "values": {"filled_shells": {"La 5d": {"electrons_per_atom": 2.2, "centre_eV": -2.55, "lower_mark_eV": -7.8, "upper_mark_eV": -0.4}, "La 4f": {"electrons_per_atom": 0.2, "centre_eV": -1.8, "lower_mark_eV": -5.2, "upper_mark_eV": -0.2}, "Pd 4d": {"electrons_per_atom": 9.2, "centre_eV": -3.84, "lower_mark_eV": -5.4, "upper_mark_eV": -2.1}, "Cu 3d": {"electrons_per_atom": 9.7, "centre_eV": -3.22, "lower_mark_eV": -4.1, "upper_mark_eV": -2.2}, "Ge 4s": {"electrons_per_atom": 1.4, "centre_eV": -8.67, "lower_mark_eV": -10.4, "upper_mark_eV": -2.8}, "Ge 4p": {"electrons_per_atom": 2.9, "centre_eV": -3.01, "lower_mark_eV": -5.8, "upper_mark_eV": -0.6}}, "states_at_the_fermi_level_per_eV_per_atom": 0.36, "mean_states_per_eV_per_atom_in_ranges_from_the_fermi_level": {"−1.5 to 0 eV": 0.54, "−0.3 to 0 eV": 0.4, "0 to 0.3 eV": 0.37, "0 to 1.5 eV": 0.32}, "shares_at_the_fermi_level_percent": {"Ge 4p": 41, "La 5d": 25, "Pd 4d": 12, "Cu 3d": 6, "La 4f": 5, "Ge 4s": 5, "the rest": 7}, "states_at_the_fermi_level_per_eV_per_atom_of_its_element": {"La 5d": 0.44, "La 4f": 0.094, "Pd 4d": 0.21, "Cu 3d": 0.11, "Ge 4s": 0.045, "Ge 4p": 0.36}}, "structure": {"origin_choice": 2, "cell": {"a": 4.298, "c": 10.229}, "sites": [["La", "2c", 0.25, 0.25, 0.2424], ["Pd", "2c", 0.25, 0.25, 0.6293], ["Cu", "2a", 0.75, 0.25, 0], ["Ge", "2b", 0.75, 0.25, 0.5], ["Ge", "2c", 0.25, 0.25, 0.8753]], "relaxed_in": "r²SCAN", "starting_structure": "a calculated one from the Open Quantum Materials Database"}, "ground_state": {"method": "r²SCAN", "program": "our DFT code", "energy_above_hull_meV_per_atom": 21, "magnetic_order": "none"}, "notes_on_the_results": {"notes": ["Within 1.5 eV of the Fermi level the density of states, per eV and atom and averaged over about 0.1 eV, is highest (0.66) at −0.85 eV. Within 1.5 eV of the Fermi level it is lowest (0.21) at +0.95 eV."]}, "run_times": {"this_property": ["Our DFT code, r²SCAN single point with density of states (10 atoms, 256 k-points, 1,575-point k-mesh for the density of states): 18 s on 16 vCPUs (AMD EPYC)."]}}